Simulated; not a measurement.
{"formula": "La6CoIrIn2", "space_group": "I4/mmm", "property": "Mössbauer parameters", "of": {"nucleus": "193Ir"}, "method": {"name": "r²SCAN", "program": "dft", "known_error": "These runs use's own PAW data, which differ from the ground state's."}, "notes": ["Spin–orbit coupling is left out, which can move the gradients at and beside Ir and In. In our tests it moved some heavy elements' by next to nothing, and Bi's in Bi₂Se₃ by over half.", "The remaining notes are on the crystal's structure and ground state.", "r²SCAN puts the magnetic metals Cr, Fe and Co too low in energy beside many of their compounds, so one that has been made can seem unstable, most of all where that element is among its competing phases."], "structure": {"cell": {"a": 7.552, "c": 11.318}, "sites": [["La", "4e", 0, 0, 0.2551], ["La", "8h", 0.2381, 0.2381, 0], ["Co", "2a", 0, 0, 0], ["Ir", "2b", 0, 0, 0.5], ["In", "4d", 0, 0.5, 0.25]], "relaxed_in": "r²SCAN", "starting_structure": "a calculated one from the Alexandria database"}, "values": {"sites": {"Ir": {"isomer_shift_mm_per_s": 3.74, "quadrupole_splitting_mm_per_s": 1.05, "Vzz_1e21_V_per_m2": 6.84, "asymmetry": 0, "Vzz_axis": "along c (towards a neighbouring La)"}}}, "ground_state": {"method": "r²SCAN", "program": "dft", "energy_above_hull_meV_per_atom": 106, "magnetic_order": "none"}, "notes_on_the_results": {"notes": ["The parameters are for atoms at rest. Velocities are for the γ ray of 73 keV. The splitting has the sign of eQVzz, for the ground level's tabulated quadrupole moment Q of +751 mb (Stone, IAEA, INDC(NDS)-0833, 2021).", "By Löwdin's projections in the DFT code, Ir's d orbitals hold 8.05 electrons, and dxy + dx²−y² − (dxz + dyz)/2 − dz² is −0.02, with z along the axis of Vzz. These counts move charge from anions to cations, so they compare only between sites with like neighbours, and to about 0.03 electron. A positive imbalance makes Vzz more positive, but uneven p orbitals, which aren't counted, often outweigh it.", "The isomer shift is against Ir metal, from the density at the nucleus by a straight line that is fitted to the measured shifts of 7 sites. So few sites make the known error itself unsure, and five of them are complex ions, which we calculated in salts of our own choice."]}, "run_times": {"this_property": ["r²SCAN single point with electric field gradients (10 atoms, 11×11×11 k-mesh): 2.6 min on 4 vCPUs (Intel Xeon).", "r²SCAN single point with electric field gradients on a coarser k-mesh as a check (10 atoms, 600 k-points): 80 s on 4 vCPUs (Intel Xeon).", "r²SCAN single point (10 atoms, 7×7×7 k-mesh): 1.9 min on 4 vCPUs (Intel Xeon).", "Together these used 23 vCPU-minutes."]}}